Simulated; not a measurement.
{"formula": "RuBrCl6", "space_group": "C2/c", "property": "refractive index and optical absorption", "method": {"name": "r²SCAN+rVV10 by independent particles, moved to HSE06's gap, without excitons, local fields, phonons or spin–orbit coupling", "program": "dft", "known_error": "We have no test on magnets, and in our tests on 54 other crystals with direct gaps over 1.2 eV, it missed the refractive index measured below the gap by 3% on average."}, "notes": ["In a magnet one shift for all transitions is crude, and those within an ion's own shell, which colour many such crystals, are missing. Local fields would lower the index and the absorption most for light polarised perpendicular to its chains.", "The onsets share the error of HSE06's gap. In our one test on a magnet of a 4d or 5d metal HSE06's gap was about 2 eV wider than the measured one, and in 44 magnetic insulators of 3d metals it missed by 0.7 eV on average.", "The remaining notes are on the crystal's structure and ground state.", "Without a U, the gap in r²SCAN+rVV10 of a compound with moments on an open d shell can be several times too narrow.", "r²SCAN+rVV10 can choose the wrong magnetic order, or give one to a crystal that really has none."], "caution": "The crystal's structure or ground state is in some doubt; see the notes after the results.", "structure": {"cell": {"a": 9.822, "b": 8.967, "c": 10.231, "beta": 101.3}, "sites": [["Ru", "4c", 0.25, 0.25, 0], ["Br", "4e", 0, 0.5026, 0.25], ["Cl", "8f", 0.0376, 0.1836, 0.0381], ["Cl", "8f", 0.1706, 0.4984, 0.9517], ["Cl", "8f", 0.1843, 0.1787, 0.7845]], "relaxed_in": "r²SCAN+rVV10", "starting_structure": "a calculated one from the Alexandria database"}, "values": {"refractive_index_at_long_wavelengths": 2.52, "electronic_permittivity": 6.35, "refractive_index_at_589_nm": 2.54, "refractive_index_at_589_nm_by_polarisation": {"at 22° from c": 2.56, "along b": 2.18, "at 11° from a": 2.89}, "birefringence_at_long_wavelengths": 0.693, "birefringence_at_589_nm": 0.708, "abbe_number": null, "onset_of_direct_absorption_at_1_per_μm_eV": 1.51, "onset_above_band_gap_eV": 0.0, "onset_of_direct_absorption_at_10_per_μm_eV": 1.72, "direct_absorption_at_589_nm_per_μm": 25, "efficiency_of_an_ideal_solar_cell_0.5_μm_thick_by_direct_absorption_percent": 31.8}, "ground_state": {"method": "r²SCAN+rVV10", "program": "dft", "energy_above_hull_meV_per_atom": 42, "magnetic_order": "antiferromagnetic"}, "notes_on_the_results": {"notes": ["Every transition is moved up by 0.74 eV, which makes the least direct gap 1.51 eV, as in HSE06. That is also its band gap.", "The transition across r²SCAN+rVV10's least direct gap is weak: its Kane energy 2|p|²/m is 0.05 eV, as a mean over polarisations. That is summed over the 2 transitions within about 0.03 eV of the lowest. The first transition at that point whose mean Kane energy is 1 eV or more lies 2.65 eV higher.", "The polarisations' onsets lie close together: their spread, from where one reaches 1 per μm to where all do, is 0.01 eV.", "Up to 9 eV, the mean ε₂, smoothed by 0.1 eV, has 5 peaks, of which the lowest in energy and the most prominent are 6.1 at 2.0 eV, 6.5 at 2.6 eV, 6.8 at 4.8 eV and 3.5 at 6.6 eV.", "Light of 589 nm lies above the direct gap, so the index there is the real part of a complex one, which we haven't tested and which can change fast with the wavelength. The mean index doesn't rise from 656 nm to 486, where it is 3.00 and 2.66, so it has no Abbe number.", "Sunlight (AM1.5G) offers 28.8 mA/cm² above the band gap of 1.51 eV, of which a film 500 nm thick on a mirror, with no reflection at its front, absorbs 28.6. With only the radiative loss of a perfect absorber with that gap, a film's efficiency would be 31.8%.", "The remaining notes are on the crystal's structure and ground state.", "The ground state leaves out spin–orbit coupling, which is strong on Ru, and can change or remove the moments, and with them the order and any gap."]}, "run_times": {"this_property": ["HSE06 single point with band energies (32 atoms, 8 k-points, bands at 7 k-points, spin-polarised): 66 s on 32 vCPUs (Intel Xeon).", "r²SCAN+rVV10 single point with independent-particle optics (32 atoms, 48 k-points, 12-point k-mesh for the optics, 307 bands, k·p interpolation between the k-points, spin-polarised): 2.8 min on 16 vCPUs (Intel Xeon).", "r²SCAN+rVV10 single point with independent-particle optics (32 atoms, 48 k-points, 1 k-point for the optics, 69 empty bands, spin-polarised): 2.2 min on 16 vCPUs (Intel Xeon).", "Together these used 1.9 vCPU-hours."]}}